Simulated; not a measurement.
{"formula": "Ba2AlTaS6", "space_group": "R-3m", "property": "lattice thermal conductivity", "of": {"temperature_K": 300}, "method": {"name": "harmonic phonons by finite displacements in r²SCAN", "program": "Our DFT code for the forces and phonopy 4.13 for the interpolation, with our own scripts for the force constants and sums", "known_error": "In our tests of r²SCAN, 11 of 136 crystals with a measured structure had an imaginary mode, and in 7 crystals whose lowest mode was at 20i to 73i cm⁻¹, VASP's lay within 9 cm⁻¹ of it."}, "notes": ["The values leave out spin–orbit coupling."], "caution": "Some of these results are doubtful; see the notes after them.", "structure": {"cell": {"a": 6.841, "c": 34.133}, "sites": [["Ba", "6c", 0, 0, 0.1237], ["Ba", "6c", 0, 0, 0.2923], ["Al", "3a", 0, 0, 0], ["Al", "3b", 0, 0, 0.5], ["Ta", "6c", 0, 0, 0.414], ["S", "18h", 0.163, 0.837, 0.4579], ["S", "18h", 0.1642, 0.8358, 0.0405]], "relaxed_in": "r²SCAN", "starting_structure": "a calculated one from the Alexandria database"}, "values": {"conductivity_W_per_m_K": null}, "ground_state": {"method": "r²SCAN", "program": "our DFT code", "energy_above_hull_meV_per_atom": 88, "magnetic_order": "none"}, "notes_on_the_results": {"notes": ["No conductivity was calculated, since the Boltzmann equation needs every phonon to be real.", "There are imaginary modes at 4 of the 4 wavevectors that were calculated. The lowest calculated mode is 64i cm⁻¹ at Γ. It has 100% of its kinetic energy on S, and moves the atoms mostly perpendicular to c. S moves furthest. So the crystal would distort at 0 K, unless zero-point motion prevents it. Heat can make such a structure stable, which harmonic phonons can't show.", "The remaining notes are on the crystal's structure and ground state.", "At its size, the gap in r²SCAN is typically 20 to 40% too narrow, by our tests, and can be under half the real one."]}, "run_times": {"this_property": ["Our DFT code, r²SCAN single point, 67 runs: from 18 s (20 atoms, 200 k-points) to 4.2 min (40 atoms, 100 k-points) on 16 vCPUs, summing to 95 min.", "Our DFT code, r²SCAN DFPT permittivity and Born charges with their ground state (20 atoms, 108 k-points, further k-points of its own for the field's response): 53 s on 16 vCPUs (AMD EPYC).", "phonopy, phonon spectrum and thermal properties from given force constants (20 atoms): 4 s on 4 vCPUs (AMD EPYC).", "phonopy, phonon density of states from given force constants (20 atoms): 2 s on 4 vCPUs (AMD EPYC).", "Together these used 26 vCPU-hours."]}}